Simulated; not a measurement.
{"formula": "Ba2BiFeO6", "space_group": "Fm-3m", "property": "magnetic ordering temperature, exchange couplings and magnons", "method": {"name": "r²SCAN linear response, with a classical Monte Carlo", "program": "The DFT code and UppASD 6.0.2", "known_error": "On insulators it came within a fifth of the measured ordering temperature for 10 of 16 in our first test, but within a quarter for only 3 of 11 in a second, where it gave 0.5 to 5 times the measured one."}, "notes": ["These values belong to the calculated collinear order, which may well not be the real one, and another order would have others.", "The spins are turned slightly, with all the electrons free to relax, and the energy is mapped on E = −Σ J e·e over pairs of unit vectors, so a positive J favours parallel spins.", "The response is on a k-mesh of 432 points, with 212 empty bands and a smearing of 0.1 eV.", "The response leaves out the U with which the crystal was relaxed.", "The model leaves out anisotropy, which can hold a collinear order against a small gain.", "The Curie–Weiss temperature is much rougher than an ordering temperature, and can have the wrong sign where couplings compete.", "A coupling's neighbours are the number of such pairs that an atom of its first site has, on average.", "With the same couplings, quantum spins S would have mean-field and Curie–Weiss temperatures (S + 1)/S times as large as these classical ones.", "For Cr, Mn, Fe and Ni, r²SCAN's couplings are about 1.1 to 1.7 times too strong (judging by Alaei et al., arXiv:2504.15764). Classical spins order too low, which partly hides that in the temperature.", "The values leave out spin–orbit coupling.", "The remaining notes are on the crystal's structure and ground state.", "In our tests on oxides, the gap in r²SCAN with a U missed measured ones by 0.5 eV on average, and was about as often too wide as too narrow.", "r²SCAN+U can choose the wrong magnetic order, or give one to a crystal that really has none."], "caution": "Some of these results are doubtful; see the notes after them.", "structure": {"cell": {"a": 8.266}, "sites": [["Ba", "8c", 0.25, 0.25, 0.25], ["Bi", "4a", 0, 0, 0], ["Fe", "4b", 0.5, 0.5, 0.5], ["O", "24e", 0.2554, 0, 0]], "relaxed_in": "r²SCAN+U (U = 2.5 eV on Fe)", "starting_structure": "a calculated one from the Alexandria database"}, "values": {"neel_temperature_K": null, "mean_field_temperature_K": null, "curie_weiss_temperature_K": -601, "model_keeps_the_order": false, "magnon_bandwidth_meV": null, "mean_spins_with_what_they_induce_μB": {"Fe": 4.73}, "chief_couplings": [{"pair": "Fe–Fe", "distance_Å": 5.84, "neighbours": 4, "spins": "parallel", "J_meV": -19.0}, {"pair": "Fe–Fe", "distance_Å": 5.84, "neighbours": 8, "spins": "opposed", "J_meV": -14.1}, {"pair": "Fe–Fe", "distance_Å": 8.27, "neighbours": 6, "spins": "parallel", "J_meV": 5.7}, {"pair": "Fe–Fe", "distance_Å": 10.12, "neighbours": 16, "spins": "opposed", "J_meV": 0.19}, {"pair": "Fe–Fe", "distance_Å": 10.12, "neighbours": 8, "spins": "parallel", "J_meV": -0.15}]}, "ground_state": {"method": "r²SCAN+U", "program": "dft", "energy_above_hull_meV_per_atom": 0, "magnetic_order": "antiferromagnetic"}, "notes_on_the_results": {"notes": ["In this calculation it has a gap of only 0.06 eV. That is judged on a k-mesh, between whose points so narrow a gap may close.", "All of one atom's couplings add up to: Fe +66.5 meV. In such a sum each counts as positive where it favours this order. The model fades them out between 7 and 14 Å, and each sum is of the faded ones, though the chief couplings are given whole. Pairs that the crystal's symmetry relates have different couplings in this order, which no Heisenberg model on a rigid lattice would give. One cause may be that the order strains the cell, so that the pairs' lengths differ from those listed by up to 0.02 Å. The couplings are therefore averaged, and then add up to: Fe +94.6 meV. In the model, parallel spins lie 125 meV per spin above this order, with the structure held.", "In the model this order is stable against every small turn, so no spiral, canting or other order lies lower. That is for the averaged couplings. With those that were calculated, a small turn lowers this order's energy markedly, so a canted state or another order may lie lower.", "In a classical Monte Carlo (UppASD) it orders at 210 K, against 366 K in mean field. Couplings that oppose this order cancel 40% of those that favour it. The Monte Carlo's figure is sensitive to errors in that share.", "Magnons, by UppASD's linear spin-wave theory without anisotropy: their band is 62 meV wide, and long waves travel at 39 km/s in the fastest direction and 19 in the slowest.", "Since the couplings that were calculated leave this order far from stable, neither its ordering temperatures nor its magnons count as values.", "The remaining notes are on the crystal's structure and ground state.", "In its magnetic order, a distortion strains the crystal by up to 0.2%, which is averaged out in the structure that is given."]}, "run_times": {"this_property": ["r²SCAN single point (20 atoms, 64 k-points, spin-polarised, light settings): 27 s on 4 vCPUs (AMD EPYC).", "r²SCAN single point with exchange couplings (20 atoms, 432 k-points, spin-polarised): 30 min on 16 vCPUs (Intel Xeon).", "UppASD, classical Heisenberg Monte Carlo temperature scan with the model's ground state and spin waves (2 spins and 78 couplings per cell, supercells of some thousands of spins): 22 s on 16 vCPUs (Intel Xeon).", "Together these used 8.1 vCPU-hours."]}}